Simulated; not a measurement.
{"formula": "SrAl2O4", "space_group": "P2_1", "property": "piezoelectric response", "method": {"name": "r²SCAN, from the Berry phases and stresses of strained cells, the Born charges and the vibrations at Γ, at 0 K", "program": "dft", "known_error": "In our tests of r²SCAN on three crystals like wurtzite, d₃₃ was 2 to 20% from the measured one, and a soft crystal's coefficients, or those whose electrons' and atoms' parts largely cancel, can be much further off."}, "notes": ["The coefficients are the independent ones of one domain, in Voigt's notation, with x along a and y in the plane of a and b. e is for a held strain, and d for a free crystal.", "The remaining notes are on the crystal's structure and ground state.", "The gap in r²SCAN is typically 20 to 30% too narrow, by our tests."], "values": {"largest_longitudinal_e_C_per_m2": 0.94, "largest_longitudinal_d_pC_per_N": 8.5, "largest_shear_d_pC_per_N": 10.3, "size_of_hydrostatic_d_pC_per_N": 4.7, "largest_longitudinal_g_mV_m_per_N": 99.0, "largest_thickness_coupling_k2_percent": 7.3, "largest_shear_thickness_coupling_k2_percent": 4.6, "largest_clamped_film_e31f_C_per_m2": 0.53, "largest_harvesting_figure_GPa": 3.3, "e_C_per_m2": {"e14": 0.15, "e16": 0.05, "e21": 0.01, "e22": 0.94, "e23": 0.14, "e25": 0.12, "e34": -0.09, "e36": 0.13}, "d_pC_per_N": {"d14": 2.7, "d16": 1.0, "d21": -3.8, "d22": 8.5, "d23": 0.0, "d25": 3.2, "d34": -1.8, "d36": 3.1}, "elastic_constants_GPa": {"C11": 168, "C12": 73.3, "C13": 56.5, "C22": 146, "C23": 41.5, "C33": 135, "C44": 53.2, "C55": 60.4, "C66": 42.2, "C15": 7.9, "C25": -4.9, "C35": -0.3, "C46": 2.6}}, "structure": {"cell": {"a": 5.163, "b": 8.809, "c": 8.446, "beta": 93.5}, "sites": [["Sr", "2a", 0.1991, 0, 0.0302], ["Sr", "2a", 0.2515, 0.993, 0.4898], ["Al", "2a", 0.2001, 0.3229, 0.3199], ["Al", "2a", 0.2224, 0.3247, 0.7081], ["Al", "2a", 0.2711, 0.6547, 0.2001], ["Al", "2a", 0.2882, 0.6619, 0.8099], ["O", "2a", 0.0626, 0.1983, 0.8284], ["O", "2a", 0.0977, 0.8275, 0.7941], ["O", "2a", 0.1015, 0.5092, 0.7323], ["O", "2a", 0.1182, 0.275, 0.513], ["O", "2a", 0.344, 0.5027, 0.3283], ["O", "2a", 0.3537, 0.6064, 0.0082], ["O", "2a", 0.4085, 0.1769, 0.2686], ["O", "2a", 0.4367, 0.8218, 0.264]], "relaxed_in": "r²SCAN", "starting_structure": "a measured one from the Crystallography Open Database"}, "ground_state": {"method": "r²SCAN", "program": "dft", "energy_above_hull_meV_per_atom": 0, "magnetic_order": "none"}, "notes_on_the_results": {"notes": ["The longitudinal e is largest in size along b, at +0.94 C/m². Of that, −0.08 comes from the electrons with the atoms held, and +1.02 from the atoms' shifts.", "A plate's most nearly longitudinal thickness vibration has a coupling k² of up to 7.3%, with the plate's normal along b. Along it, the static permittivity with the cell held is 8.8, and the stiffness against stretching is 146 GPa. A shear thickness vibration's k² is up to 4.6%, with the normal along (x, y, z) = (−0.58, 0.81, 0.08).", "In a film that its substrate holds in the plane, the transverse coefficient e₃₁,f, which is the charge on its faces for a stretch in the plane, is up to 0.53 C/m² in size, with the film's normal along b. The harvesting figure e₃₁,f²/ε is up to 3.3 GPa, with the normal along b, where the film's relative permittivity is 9.4.", "In size, the largest longitudinal d is 8.5 pC/N, along b. The largest voltage coefficient g of a plate with electrodes on its faces, which is d over the free crystal's permittivity, both along its normal, is 99.0 mV m/N, along b. The largest shear coefficient of any cut is 10.3 pC/N in size, with the field along (x, y, z) = (−0.51, 0.83, 0.24), and the shear in a plane that contains the field. The hydrostatic coefficient, which is the polarisation that an equal pressure on all sides gives, is 4.7 pC/N in size. For a field along the polar axis, in whichever sense gives the larger result, the least of the three principal strain coefficients is −4.4 pC/N."]}, "run_times": {"this_property": ["r²SCAN DFPT Γ-point phonons, permittivity and Born charges with their ground state (28 atoms, 24 k-points, 96-point k-mesh for the field's response in a reduced basis): 17 min on 16 vCPUs (Intel Xeon Platinum 8375C).", "r²SCAN single point with Berry-phase polarisation, 5 runs (28 atoms, 45 k-points): 93 to 99 s each on 4 vCPUs (AMD EPYC), summing to 8.0 min.", "r²SCAN single point with Berry-phase polarisation, 4 runs (28 atoms, 45 k-points): 26 to 48 s each on 16 vCPUs, summing to 2.2 min.", "Together these used 5.8 vCPU-hours."]}}